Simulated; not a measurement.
{"formula": "HfO2", "space_group": "P2_1/c", "property": "point defect", "of": {"defect": "O vacancy", "site": ["O", "4e", 0.4302, 0.1667, 0.6556]}, "method": {"name": "DD-RSH-CAM supercell at one k-point, with the atoms relaxed from where r²SCAN left them after a search in PBEsol, and corrected for its size, with r²SCAN's changes of energy in a larger supercell of 144 atoms", "program": "VASP 6.6.1, with our DFT code for the band gap and the permittivities, and pydefect 0.10.1 for the correction", "known_error": "Seven anion vacancies' levels were 0.2 eV from measured ones on average; those tests had no larger supercell and no relaxation in the hybrid."}, "notes": ["VASP then relaxed the perfect cell and five of the defect's structures in DD-RSH-CAM, on the same lattice. The perfect cell's atoms moved by up to 0.05 Å, which gained 0.12 eV, and the defect's structures were given the same moves beforehand. The valence-band top is the perfect cell's highest level, moved by r²SCAN's step from its k-point to the true top. The gap of 6.87 eV is DD-RSH-CAM's by our DFT code on r²SCAN's structure, plus the 0.10 eV by which relaxing widened it at the cell's k-point. These values leave out spin–orbit coupling, which hardly changes the ground state's gap. DD-RSH-CAM's share of exact exchange falls from 100% at short range to 22% at long range, which is the inverse of the crystal's electronic permittivity, and is half way between at 0.3 Å. Where a band edge is made of d levels whose shell isn't full, DD-RSH-CAM's gap can be far too wide: by 1 to 3 eV in the monoxides from MnO to NiO (Liu et al., 2020, J. Phys.: Condens. Matter 32, 015502). In our tests it is 0.7 eV too wide in TiO₂, whose shell is empty, and in LiCoO₂, whose cobalt has no moment, it is 6.5 eV where HSE06 gives 4.2.", "An element's sites are numbered in the order in which the structure lists them.", "The remaining notes are on the crystal's structure and ground state.", "The gap in r²SCAN is typically 20 to 30% too narrow, by our tests."], "caution": "Some of these results are doubtful; see the notes after them.", "values": {"host_band_gap_eV": 6.87, "stable_charges": [2, 1, 0, -1, -2], "further_charges_may_be_stable": true, "transition_levels": [{"charges": "+2/+1", "above_valence_band_eV": 4.38, "below_conduction_band_eV": 2.48}, {"charges": "+1/0", "above_valence_band_eV": 4.87, "below_conduction_band_eV": 2.0}, {"charges": "0/-1", "above_valence_band_eV": 6.15, "below_conduction_band_eV": 0.72}, {"charges": "-1/-2", "above_valence_band_eV": 6.35, "below_conduction_band_eV": 0.52}], "capture_of_a_carrier": {"charge_before": 1, "captures": "hole", "zero_phonon_line_eV": 4.38, "relaxation_energy_eV": 1.26, "mean_phonon_energy_meV": 50, "huang_rhys_factor": 25.3, "classical_barrier_to_nonradiative_capture_eV": 1.95, "emission_peak_if_radiative_eV": 3.13, "emission_width_at_300_K_eV": 0.68}}, "structure": {"cell": {"a": 5.115, "b": 5.181, "c": 5.296, "beta": 99.48}, "sites": [["Hf", "4e", 0.2238, 0.0419, 0.2918], ["O", "4e", 0.0519, 0.7424, 0.5216], ["O", "4e", 0.4302, 0.1667, 0.6556]], "relaxed_in": "r²SCAN", "starting_structure": "a measured one from the Crystallography Open Database"}, "ground_state": {"method": "r²SCAN", "program": "our DFT code", "energy_above_hull_meV_per_atom": 0, "magnetic_order": "none"}, "notes_on_the_results": {"notes": ["Charges from +2 to −2 were calculated, in a supercell of 72 atoms whose images lie 9.5 Å apart. There, at one mean-value k-point, away from Γ, VASP relaxed 25 defect structures with PBEsol, and then, with r²SCAN, the best at each charge that the defect held. A relaxation stops, often at its first step in the second functional, once it is predicted to gain under 4 meV more in the first or 8 meV in the second, and that gain is counted. One that runs out of steps may have up to 50 meV left. The size correction (after Kumagai and Oba) uses a static permittivity of 15 to 20 by axis. Each of two sites of O had its own search through the charges. The numbers here are for the site O2, on which the defect costs least in r²SCAN, to within 0.1 eV, in mid-gap.", "With r²SCAN, VASP also relaxed the states that are stable or nearly so in a larger supercell, of 144 atoms whose images lie 12.4 Å apart, and corrected them likewise. That changed their energies by +0.01 eV at +2, 0.00 eV at +1, 0.00 eV at 0, +0.01 eV at −1 and 0.00 eV at −2. DD-RSH-CAM wasn't run in that cell, and its energies at those charges are given the same changes.", "As the Fermi level rises through the gap, the defect's charge goes from +2 to +1, then 0, then −1, then −2. (+2/+1) lies 4.38 eV above the valence-band top and 2.48 eV below the conduction-band bottom. (+1/0) lies 4.87 eV above the valence-band top and 2.00 eV below the conduction-band bottom. (0/−1) lies 6.15 eV above the valence-band top and 0.72 eV below the conduction-band bottom. (−1/−2) lies 6.35 eV above the valence-band top and 0.52 eV below the conduction-band bottom.", "Counting from the valence-band top, the study from r²SCAN's energies, in HSE06's gap of 5.7 eV, has (+2/+1) at 3.54 eV; (+1/0) at 4.07 eV; (0/−1) at 5.28 eV; (−1/−2) at 5.50 eV. That puts (+2/+1) 2.15 eV, (+1/0) 1.61 eV, (0/−1) 0.40 eV and (−1/−2) 0.19 eV below HSE06's conduction-band bottom.", "At a charge of +2, its 3 nearest Hf (at first 2.04 to 2.12 Å away) move about 0.25 Å outwards. At a charge of +1, with one unpaired electron and 75% of the atoms' spin on three Hf, its 3 nearest Hf (at first 2.04 to 2.12 Å away) move about 0.1 Å outwards. At a charge of 0, its 3 nearest Hf (at first 2.04 to 2.12 Å away) move by under 0.05 Å on average. At a charge of −1, with one unpaired electron and 52% of the atoms' spin on one Hf, its 3 nearest Hf (at first 2.04 to 2.12 Å away) move about 0.05 Å inwards. At a charge of −2, its 3 nearest Hf (at first 2.04 to 2.12 Å away) move about 0.1 Å inwards.", "The defect's own relaxation in DD-RSH-CAM gained 0.03 eV at +2, 0.01 eV at +1, 0.01 eV at 0, 0.03 eV at −1 and 0.03 eV at −2.", "At a charge of +1 the defect can capture a hole from the valence-band top, which frees 4.38 eV. The atoms then move, by 3.4 amu^½ Å in mass-weighted distance, and give 1.26 eV to phonons, so the emission peaks at 3.13 eV. Of that relaxation, 0.35 eV is the correction for the cell's size, mostly for the ions' polarisation beyond it. The motion and its forces are only those within the cell. By the forces that set off that motion, the phonons' mean energy is 50 meV, and so the Huang–Rhys factor is 25. That makes the band 0.59 eV wide at half its height in the cold, and 0.68 eV at 300 K. The two states' parabolas cross 1.9 eV up, which is the classical barrier to capture without light. Any error in DD-RSH-CAM's gap passes into these energies. Stiff modes rule the phonons' mean energy, so the Huang–Rhys factor is a lower bound. This hybrid's light wasn't checked against measurement.", "The levels on the other site are only for information, and are from r²SCAN's energies in the first supercell, counted from HSE06's valence-band top. On O1 it costs 0.64 eV more in mid-gap, and has (+2/+1) at 3.26 eV; (+1/0) at 3.64 eV; (0/−1) at 5.16 eV; (−1/−2) at 5.51 eV; (−2/−3) at 5.59 eV. Another site is within 0.1 eV of the cheapest somewhere in the gap, and its donor and deepest levels may differ from the reported site's by over 0.25 eV, so the real crystal may have both sites' levels.", "The charge −1 is stable by only 0.10 eV, which is within this method's error, so it may not be stable at all."]}, "run_times": {"this_property": ["Our DFT code, r²SCAN DFPT permittivity and Born charges with their ground state (12 atoms, 72 k-points, further k-points of its own for the field's response): 16 s on 4 vCPUs (AMD EPYC 9R45).", "Our DFT code, RPA@r²SCAN dielectric matrix at one q-point with its ground state (12 atoms, 4 k-points, 1,243 empty bands, 150 eV screening cutoff): 13 s on 16 vCPUs (AMD EPYC).", "Our DFT code, DD-RSH-CAM single point (12 atoms, 40 k-points): 39 s on 16 vCPUs (AMD EPYC).", "Our DFT code, DD-RSH-CAM's screened stand-in single point with band energies (12 atoms, 40 k-points, bands at 5 k-points): 72 s on 16 vCPUs (AMD EPYC).", "Our DFT code, r²SCAN single point (12 atoms, 72 k-points): 15 s on 4 vCPUs (Intel Xeon).", "Our DFT code, HSE06 single point with band energies (12 atoms, 40 k-points, bands at 5 k-points): 63 s on 16 vCPUs (Intel Xeon).", "Our DFT code, r²SCAN single point with band energies (12 atoms, 126 k-points, bands at 4 k-points): 15 s on 4 vCPUs (Intel Xeon).", "Our DFT code, r²SCAN DFPT Γ-point phonons, permittivity and Born charges with their ground state (12 atoms, 72 k-points, further k-points of its own for the field's response): 29 s on 16 vCPUs (Intel Xeon).", "pydefect, finite-size charge corrections, 41 runs: 2 to 5 s each on 4 vCPUs, summing to 1.9 min.", "Its runs, timed or not, include those on the perfect crystal, and the semilocal search for the defect's structures."]}}